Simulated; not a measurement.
{"formula": "Ca2MgSbO6", "space_group": "P2_1/c", "property": "magnetic ground state among collinear orders", "method": {"name": "r²SCAN", "program": "dft", "known_error": "On oxides and halides that come out as metals without a U in our tests, it told rightly whether a magnet has a net moment or is an antiferromagnet in 25 of 44, and gave moments to 32 of 38 that have no magnetic order. Its competing phases and elements may have used one too. Put on one zero, their energies agreed within 0.13 meV per atom in nine of ten, but about one magnetic run in fifty ended in another state."}, "notes": ["The moments are spins alone, and a site's is that within a sphere whose radius is about 0.4 of its atom's shortest bond.", "A label such as O1 counts that element's sites, in the structure's order.", "The values with spin–orbit coupling rest on a further run, with no atom moved and the spins started along c. All the others leave it out.", "r²SCAN can give a metal moments that are too large, or that the real one lacks, and can choose the wrong order."], "caution": "Some of these results are doubtful; see the notes after them.", "values": {"magnetic_order": "ferromagnetic", "kind_of_order_is_decided_in_this_method": false, "net_moment_μB_per_formula_unit": 1.0, "magnetisation_T": 0.097, "site_moments_μB": {"O1": 0.1, "O2": 0.18, "O3": 0.19}, "spin_polarisation_at_fermi_level_percent": -100, "whole_band_gap_of_the_insulating_spin_eV": 4.91, "with_spin_orbit": {"sizes_of_spin_moments_μB": {"O": 0.16}, "net_spin_moment_μB_per_formula_unit": 1.0}, "without_it_on_the_same_k_points": {"sizes_of_spin_moments_μB": {"O": 0.16}, "net_spin_moment_μB_per_formula_unit": 1.0}, "list_of_orders": [{"order": "parallel spins", "energy_meV_per_magnetic_atom": 0}, {"order": "spins opposed in all of the O2–O3 pairs at 2.91 Å and none at 2.97 Å", "energy_meV_per_magnetic_atom": 2.9}, {"order": "spins opposed in none of the O2–O3 pairs at 2.91 Å and all at 2.97 Å", "energy_meV_per_magnetic_atom": 4.4}, {"order": "spins opposed in all of the O2–O3 pairs at 2.91 Å and all at 2.97 Å", "energy_meV_per_magnetic_atom": 4.4}]}, "structure": {"cell": {"a": 5.478, "b": 5.64, "c": 9.398, "beta": 124.52}, "sites": [["Ca", "4e", 0.2288, 0.053, 0.7459], ["Mg", "2a", 0, 0, 0], ["Sb", "2d", 0.5, 0, 0.5], ["O", "4e", 0.1646, 0.2001, 0.4531], ["O", "4e", 0.2503, 0.7161, 0.4465], ["O", "4e", 0.3516, 0.0304, 0.2546]], "relaxed_in": "r²SCAN", "starting_structure": "a calculated one from the Alexandria database"}, "ground_state": {"method": "r²SCAN", "program": "dft", "energy_above_hull_meV_per_atom": 75}, "notes_on_the_results": {"notes": ["By their coarse meshes of k-points, the list's energies can be several meV off.", "The polarisation is averaged over about 0.1 eV, and is negative since it favours the minority spin.", "The magnetic order is undecided, since the lowest states are too close to rank with confidence. One of them has opposed spins and no net moment, and the values are for another.", "This is the lowest state found from 17 collinear starts. The list's distances and energies, per O, are from rougher runs with fewer k-points, on the structure relaxed from parallel spins. With the full k-points, and relaxed only where that promised a gain, the best other state lies 2.9 meV per O higher. The list leaves out the state without moments, which lies at +16.2.", "It is a half-metal, with its gap in the majority spin. The crystal's carriers and moments are those of holes in its anions' p bands. A functional without exact exchange spreads such holes too far, and so can a hybrid on the same symmetric structure. A real crystal would probably trap them, on single anions or in bonds between two, and not be a magnetic metal."]}}